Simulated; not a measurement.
{"formula": "Ba2ZnAs2", "space_group": "P2_1/c", "property": "relaxed structure and formation energy", "method": {"name": "r²SCAN+rVV10", "program": "dft"}, "notes": ["DFT took every step of the relaxation. No distortion of lower symmetry was looked for, except any that an order of spins or orbitals brings, so the crystal may be unstable against one.", "The hull is built from a list of measured and predicted phases of these elements, in the same method. Most of those were relaxed by a learned potential and then loosely by DFT, which in a few left the potential's cell as it was.", "A label such as Ba1 counts that element's sites, in the structure's order.", "The formation energy is relative to bcc Ba, hcp Zn and grey As."], "caution": "Some of these results are doubtful; see the notes after them.", "values": {"formation_energy_eV_per_atom": -1.066, "energy_above_hull_meV_per_atom": 106, "cohesive_energy_eV_per_atom": 3.52, "band_gap_eV": 1.04, "gap_is_direct": false, "least_direct_gap_eV": 1.19, "density_g_per_cm3": 5.1, "volume_Å3_per_atom": 31.91, "magnetic_order": "none", "dimensions_of_bonding": 3, "is_polar": false, "nearest_neighbours_Å": {"Zn–As": 2.3, "Ba–As": 3.24}, "neighbours": {"Ba1": "6 As at 3.26 to 3.64 Å and 1 Zn at 3.33 Å [BaAs₆ octahedron, uneven bonds, angles 77 to 104°]", "Ba2": "6 As at 3.24 to 3.72 Å, 1 Ba at 3.57 Å and 2 Zn at 3.69 and 3.77 Å [BaAs₆ trigonal prism]", "Zn": "2 As at 2.30 and 2.31 Å (156° apart)", "As1": "1 Zn at 2.30 Å and 6 Ba at 3.24 to 3.71 Å", "As2": "1 Zn at 2.31 Å and 6 Ba at 3.26 to 3.72 Å"}, "shortest_distances_of_other_pairs_Å": {"Zn–Zn": 3.73}, "lowest_mixture_of_other_formulas": [{"formula": "Ba5As4", "space_group": "Cmce", "share_of_atoms": 0.586, "formation_energy_eV_per_atom": -1.375, "structure_is_by_analogy": true}, {"formula": "BaZn2As2", "space_group": "Pnma", "share_of_atoms": 0.349, "formation_energy_eV_per_atom": -0.846, "structure_is_from": "the Materials Project"}, {"formula": "BaZn13", "space_group": "Fm-3c", "share_of_atoms": 0.065, "formation_energy_eV_per_atom": -0.219, "structure_is_from": "the Materials Project"}], "energy_above_that_mixture_meV_per_atom": 49, "lower_form_from_a_second_start": {"space_group": "Pnma", "cell": {"a": 7.673, "b": 8.58, "c": 9.39}, "sites": [["Ba", "8d", 0.2252, 0.0161, 0.1251], ["Zn", "4c", 0.4371, 0.25, 0.8717], ["As", "4c", 0.0778, 0.25, 0.3997], ["As", "4c", 0.1095, 0.25, 0.8536]]}}, "measured": ["Measured on Ba2ZnAs2 (Ibam): volume 30.14 Å³/atom (200 K, diffraction)."], "structure": {"cell": {"a": 8.93, "b": 9.579, "c": 7.792, "beta": 106.78}, "sites": [["Ba", "4e", 0.0193, 0.1482, 0.2726], ["Ba", "4e", 0.4655, 0.6603, 0.0991], ["Zn", "4e", 0.2877, 0.0356, 0.9626], ["As", "4e", 0.2357, 0.6028, 0.6799], ["As", "4e", 0.2593, 0.1133, 0.6747]], "relaxed_in": "r²SCAN+rVV10", "before_relaxation": {"source": "a calculated one from the Open Quantum Materials Database", "space_group": "P2_1/c", "cell": {"a": 9.036, "b": 9.71, "c": 7.897, "beta": 107.23}, "sites": [["Ba", "4e", 0.0224, 0.1482, 0.2722], ["Ba", "4e", 0.4607, 0.6611, 0.1003], ["Zn", "4e", 0.2871, 0.0353, 0.9644], ["As", "4e", 0.2334, 0.6038, 0.6818], ["As", "4e", 0.2605, 0.1136, 0.6761]]}}, "notes_on_the_results": {"notes": ["Through its 6 As, Ba1 shares a face with 1 Ba, edges with 9 Ba, and corners with 9 Ba (Ba–As–Ba 128 to 177°). Through its 6 As, Ba2 shares faces with 2 Ba, edges with 7 Ba, and corners with 9 Ba (Ba–As–Ba 128 to 177°). That count leaves out Zn.", "Started from a learned potential's guess instead, DFT relaxes the crystal into another form, with space group Pnma and 30.91 Å³ per atom, which is 94 meV per atom lower.", "Neighbours in that form: Ba has 6 As at 3.36 to 3.46 Å and 3 Zn (1 at 3.45, 1 at 3.48 and 1 at 3.51 Å) [BaAs₆ octahedron, angles 77 to 104°]. Zn has 3 As (1 at 2.40, 1 at 2.49 and 1 at 2.52 Å) [ZnAs₃ trigonal plane]. As1 has 1 Zn at 2.40 Å and 6 Ba (2 at 3.38 and 4 at 3.46 Å). As2 has 2 Zn at 2.49 and 2.52 Å (126° apart) and 6 Ba (2 at 3.36, 2 at 3.38 and 2 at 3.44 Å).", "The other values and the later notes are of the crystal, and not of that form.", "The crystal lies 106 meV per atom above another structure of this formula, a measured one (COD 4315625) in space group Ibam. That structure has a formation energy of −1.173 eV per atom and 30.2 Å³ per atom, and is listed with 10 atoms in its primitive cell. On its own mesh of k-points, that structure's gap is 0.9 eV in r²SCAN+rVV10 (a full calculation, which looks between those k-points, may find it up to 1 eV narrower, or closed).", "No moments survive from a start with parallel spins.", "The band gap is indirect, from Γ to a point near k = (0.4, 0, −0.4). The least direct gap lies at a point near k = (0.23, 0.04, −0.42). Here k is in the reciprocal axes of the conventional cell.", "At its size, the gap in r²SCAN+rVV10 is typically 20 to 40% too narrow, by our tests, and can be under half the real one."], "on_the_method": {"known_error": "On compounds with a large volume per atom in our tests, it missed measured formation enthalpies by 0.06 eV per atom and volumes by 1.7% on average. Its competing phases and elements may have used any of our builds. Put on one zero, their energies agreed within 0.13 meV per atom in nine of ten, but about one magnetic run in fifty ended in another state."}}, "run_times": {"relaxation_and_ground_state": ["The learned potential PET-MAD, first guess at the structure, which DFT may not use (20 atoms): 21 s on 4 vCPUs (AMD EPYC).", "r²SCAN+rVV10 single point, 4 runs (20 atoms): from 5 s (16 k-points, spin-polarised) to 22 s (96 k-points) on 16 vCPUs, summing to 42 s.", "r²SCAN+rVV10 relaxation, 5 runs (20 atoms): from 7 s (16 k-points, 4 steps) to 13 s (36 k-points, 5 steps) on 16 vCPUs, summing to 50 s.", "r²SCAN+rVV10 single point with band energies, 3 runs (20 atoms, 16 k-points): from 7 s (bands at 15 k-points) to 39 s (bands at 31 k-points) on 16 vCPUs, summing to 78 s.", "Together these used 47 vCPU-minutes."]}}